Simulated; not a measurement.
{"formula": "Ag2Se", "space_group": "Pnma", "property": "effective masses", "method": {"name": "r²SCAN without spin–orbit coupling or phonons, as the bare bands' conductivity masses, averaged over each edge's carriers at 300 K", "program": "The DFT code and BoltzTraP2 26.3.1", "known_error": "Our tests don't cover masses that fail their checks, or that are from a gap under 0.1 eV."}, "notes": ["Carrier masses, by BoltzTraP2 on the DFT code's bands in r²SCAN without spin–orbit coupling, whose gap is 0.08 eV. They are averaged over the carriers in all of a band edge's valleys at 300 K, with one relaxation time. Below, k is in the reciprocal axes of the conventional cell. The figures in these notes are only a guide, and aren't given as values.", "The remaining notes are on the crystal's structure and ground state.", "r²SCAN puts Cu's and Ag's filled d levels too high, so such a compound's gap is typically 0.6 to 1.1 eV too narrow, and can close."], "caution": "Some of these results are doubtful; see the notes after them.", "structure": {"cell": {"a": 7.163, "b": 4.887, "c": 6.993}, "sites": [["Ag", "4c", 0.0763, 0.25, 0.2012], ["Ag", "4c", 0.3899, 0.25, 0.9292], ["Se", "4c", 0.2823, 0.25, 0.5307]], "relaxed_in": "r²SCAN", "starting_structure": "a calculated one from the Open Quantum Materials Database"}, "values": {"electron_mass_mₑ": null, "hole_mass_mₑ": null}, "ground_state": {"method": "r²SCAN", "program": "dft", "energy_above_hull_meV_per_atom": 9, "magnetic_order": "none"}, "notes_on_the_results": {"notes": ["Electrons, whose edge lies at a point near k = (0, 0.05, 0.11): 0.23 mₑ along a, 0.27 along c and 0.47 along b, with a harmonic mean of 0.29. Their density-of-states mass, with all bands and valleys, is 0.64 mₑ. At the edge's own wavevector, the next band lies 0.66 eV higher. Among the states within 0.1 eV of the edge, that vertical distance falls to about 0.45 eV.", "Holes, whose edge lies at the zone-boundary point k = (0, 0.5, 0.5): 0.36 mₑ along c, 0.38 along b and 1.02 along a, with a harmonic mean of 0.47. Their density-of-states mass, with all bands and valleys, is 2.22 mₑ. Two bands meet at the edge.", "With a gap under 0.1 eV the masses are unsure, since a slight error in the levels could close it, or change a light mass greatly.", "The remaining notes are on the crystal's structure and ground state.", "The crystal lies 9 meV per atom above another structure of this formula, a measured one (COD 2230972) in space group P2_12_12_1."]}, "run_times": {"this_property": ["r²SCAN single point with band energies, 2 runs (12 atoms, 90 k-points): 12 s (bands at 2 k-points) and 20 s (bands at 48 k-points) on 4 vCPUs (AMD EPYC).", "r²SCAN single point with band energies, 5 runs (12 atoms, 90 k-points): from 12 s (bands at 251 k-points) to 17 s (bands at 320 k-points) on 16 vCPUs (AMD EPYC), summing to 72 s.", "BoltzTraP2, band interpolation and Boltzmann transport (12 atoms, 4 bands, 722 irreducible k-points): 13 s on 4 vCPUs (AMD EPYC).", "Together these used 22 vCPU-minutes."]}}